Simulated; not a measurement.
{"formula": "Ir2MnAl", "space_group": "Fm-3m", "property": "magnetic moments under pressure", "method": {"name": "r²SCAN, from cells of slightly less and more volume with the shape and atoms relaxed, at 0 K", "program": "dft", "known_error": "In our tests of r²SCAN on three strongly magnetic metals, the net moment's fall with pressure was within 12% of the measured one in two of them, but three times too small in YFe₂, and in 29 crystals whose d ln m/d ln V was 1 or more, another meta-GGA found no magnetic order in half, and typically differed by a factor of two in the rest."}, "notes": ["The values leave out spin–orbit coupling.", "The remaining notes are on the crystal's structure and ground state.", "r²SCAN can give a metal moments that are too large, or that the real one lacks, and can choose the wrong order."], "caution": "The crystal's structure or ground state is in some doubt; see the notes after the results.", "values": {"log_moment_slope_with_log_volume": 0.47, "hydrostatic_bulk_modulus_GPa": 236}, "structure": {"cell": {"a": 6.032}, "sites": [["Ir", "8c", 0.25, 0.25, 0.25], ["Mn", "4a", 0, 0, 0], ["Al", "4b", 0.5, 0.5, 0.5]], "relaxed_in": "r²SCAN", "starting_structure": "a calculated one from the Materials Project"}, "ground_state": {"method": "r²SCAN", "program": "dft", "energy_above_hull_meV_per_atom": 18, "magnetic_order": "antiferromagnetic"}, "notes_on_the_results": {"notes": ["With 2% less and more volume (steps of 0.02 in ln V), and the shape and atoms relaxed, in the same magnetic order, the pressure changes by +4.94 and −4.50 GPa, which is a bulk modulus of 236 GPa.", "The integral of the spin density's size, which is 1.12 μB per atom, changes by −0.95% when squeezed and by +0.95% when stretched, so d ln m/d ln V is 0.47.", "The remaining notes are on the crystal's structure and ground state.", "In its magnetic order, a distortion shifts atoms by up to 0.01 Å, which is averaged out in the structure that is given."]}, "run_times": {"this_property": ["r²SCAN relaxation in a fixed cell, 5 runs (8 atoms, 864 k-points, spin-polarised): from 11 s (1 step) to 19 s (2 steps) on 16 vCPUs (AMD EPYC), summing to 76 s."]}}